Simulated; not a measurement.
{"formula": "Y3Ga5O12", "space_group": "Ia-3d", "property": "surface energy and band edges", "of": {"face": "(1 0 0)", "terminations": ["half a plane of YGa, with 2 O at 0.31 Å beneath it as cut", "half a plane of YGa, with 2 O at 0.31 Å beneath it as cut"]}, "method": {"name": "r²SCAN on a slab, with HSE06 for the band edges that are marked so", "program": "dft", "known_error": "In our tests on ten faces, ionisation energies were on average 0.4 eV off in HSE06 and 0.8 in r²SCAN, and up to 1.1 and 1.7 too low (MgO), and seven faces' affinities 0.3 and 0.4 eV off on average, and up to 0.9 and 1.2; the surface energy is untested."}, "notes": ["The band edges are the crystal's own, and leave out the face's states in the gap, which either side may hold.", "The cut leaves half of one plane on each side, and a face that ends in a whole plane can have very different values.", "The cut breaks 10.6 Y–O (2.34 to 2.44 Å) and 8.0 Ga–O (1.84 to 1.99 Å) bonds per nm², for the two new faces together.", "The slab's two sides end in the same planes, but their atoms may lie differently, so its energy and stress are their means, and any pair of numbers has one for each.", "The slab is bare and stoichiometric. A learned potential (PET-OMat) chose its cut and starting positions, from which r²SCAN relaxed it, with its middle held. A reconstruction may have been missed.", "The remaining notes are on the crystal's structure and ground state.", "The gap in r²SCAN is typically 20 to 30% too narrow, by our tests."], "caution": "Some of these results are doubtful; see the notes after them.", "structure": {"cell": {"a": 12.282}, "sites": [["Y", "24c", 0.125, 0, 0.25], ["Ga", "16a", 0, 0, 0], ["Ga", "24d", 0.375, 0, 0.25], ["O", "96h", 0.0276, 0.0552, 0.6499]], "relaxed_in": "r²SCAN", "starting_structure": "a measured one from the Crystallography Open Database", "slab": {"atoms": 240, "thickness_A": 18.4, "surface_cell": {"a": 12.28, "b": 12.28, "gamma": 90.0}}}, "values": {"mean_surface_energy_J_per_m2": 1.67, "ionisation_energy_eV": [6.82, 6.86], "electron_affinity_eV": [2.55, 2.59], "ionisation_energy_hse06_eV": [7.5, 7.55], "electron_affinity_hse06_eV": [2.15, 2.2], "filled_surface_states_above_valence_top_eV": 1.42, "empty_surface_states_below_conduction_bottom_eV": 1.85, "mean_tensile_surface_stress_averaged_over_directions_N_per_m": 1.2, "outer_atoms_move_out_from_slab_middle_A": [{"Y": -0.18, "Ga": -0.13}, {"Y": -0.23, "Ga": -0.17}]}, "ground_state": {"method": "r²SCAN", "program": "dft", "energy_above_hull_meV_per_atom": 0, "magnetic_order": "none"}, "notes_on_the_results": {"notes": ["Relaxing forms new Ga–O bonds of 1.97 Å in place of severed ones.", "It moves O atoms by up to 1.8 Å, so the values are of a face that has rearranged, and may no longer end as it was cut.", "The slab has a gap of at most 1.1 eV, because its faces have states of their own or charge passes between them. Moments or a larger reconstruction could widen the gap and lower the energy."]}, "run_times": {"this_property": ["The learned potential PET-OMat, first guess at the structure, which DFT may not use (80 atoms): 8 s on 4 vCPUs (Intel Xeon).", "The learned potential PET-OMat, screening and relaxations of candidate slabs, 4 runs: from 9 s (at most 128 atoms) to 5.9 min (at most 200 atoms, 1 face) on 16 vCPUs (AMD EPYC), summing to 12 min.", "r²SCAN single point, 9 runs (cell with vacuum): from 28 s (160 atoms, 1 k-point) to 15 min (240 atoms, 36 k-points) on 16 vCPUs (AMD EPYC), summing to 42 min.", "r²SCAN single point (80 atoms, 288 k-points): 7 s on one H100 GPU.", "r²SCAN single point (240 atoms, 36 k-points, cell with vacuum): 21 min on 32 vCPUs (Intel Xeon).", "r²SCAN single point, 3 runs: from 28 s (80 atoms, 12 k-points) to 5.3 min (160 atoms, 4 k-points, cell with vacuum) on 4 vCPUs (Intel Xeon), summing to 6.8 min.", "r²SCAN single point (80 atoms, 275 k-points): 6 s on one H100 GPU.", "r²SCAN single point (160 atoms, 4 k-points, cell with vacuum): 79 s on 16 vCPUs (AMD EPYC).", "r²SCAN relaxation in a fixed cell, 2 runs (160 atoms, 4 k-points, cell with vacuum): 2.5 min (9 steps) and 9.1 min (14 steps) on 16 vCPUs.", "r²SCAN relaxation in a fixed cell, 2 runs (240 atoms, 4 k-points, cell with vacuum): 3.7 min (9 steps) and 4.0 min (7 steps) on 16 vCPUs (AMD EPYC).", "r²SCAN single point with band energies, 2 runs (240 atoms, 4 k-points, bands at 14 k-points, cell with vacuum): 6.3 to 8.0 min each on 16 vCPUs (AMD EPYC).", "r²SCAN single point with band energies (80 atoms, 2×2×2 k-mesh, bands at 1 k-point): 24 s on 4 vCPUs (AMD EPYC).", "HSE06 single point (80 atoms, 2×2×2 k-mesh): 24 s on 32 vCPUs (AMD EPYC).", "HSE06 single point, 2 runs (160 atoms, cell with vacuum): 2.0 min (1 k-point) and 9.3 min (4 k-points) on 16 vCPUs (AMD EPYC).", "Together these used 38 vCPU-hours and 14 s of an H100.", "These runs were for 4 cuts of its faces together."]}}